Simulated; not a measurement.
{"formula": "NiF2", "space_group": "P4_2/mnm", "property": "relaxed structure and ground state", "method": {"name": "optB86b-vdW", "program": "VASP 6.6.1", "in_general": "The crystal is relaxed with density functional theory in VASP, a plane-wave PAW code, using optB86b-vdW, a nonlocal van der Waals functional, with spin. DFT starts from a learned potential's guess (PET-MAD or PET-OMat) where that lies near the starting structure, and from the starting structure too where the guess goes far. A few collinear magnetic orders are tried wherever a moment survives, and the relaxation keeps the starting symmetry unless such an order lowers it. All this is at 0 K, for perfectly ordered crystals, without zero-point energy, spin–orbit coupling or a Hubbard U. VASP gives the energies, forces and stresses, and our own optimiser moves the atoms and the cell, with the stress corrected for the finite cutoff.", "caveats": ["This functional's exchange is a GGA's, which makes a magnetic insulator's gap far too narrow, or closes it. In our test rev-vdW-DF2 gave NiCl₂ 1.0 eV, where HSE06 gave 4.2."]}, "notes": ["This functional's exchange is a GGA's, which makes a magnetic insulator's gap far too narrow, or closes it. In our test rev-vdW-DF2 gave NiCl₂ 1.0 eV, where HSE06 gave 4.2."], "structure": {"cell": {"a": 4.662, "c": 3.08}, "sites": [["Ni", "2a", 0, 0, 0], ["F", "4f", 0.3029, 0.3029, 0]], "relaxed_in": "optB86b-vdW", "starting_structure": "a measured one from the Crystallography Open Database", "before_relaxation": {"space_group": "P4_2/mnm", "cell": {"a": 4.65, "c": 3.084}, "sites": [["Ni", "2a", 0, 0, 0], ["F", "4f", 0.3036, 0.3036, 0]]}}, "values": {"volume_Å3_per_atom": 11.16, "density_g_per_cm3": 4.8, "formation_energy_eV_per_atom": -1.781, "band_gap_eV": 1.25, "least_direct_gap_eV": 1.29, "magnetic_order": "antiferromagnetic", "net_spin_moment_μB_per_formula_unit": 0.0, "largest_atomic_spin_moment_μB": 1.59}, "measured": ["Measured at an unlisted temperature: a = 4.650 Å and c = 3.084 Å (Costa et al., Acta Crystallographica B, 1993; COD 2100985). The relaxed volume is 0.4% larger. In the measured cell, the relaxed fractional coordinates put every atom within 0.01 Å of its measured place."], "notes_on_the_results": {"notes": ["Relaxed NiF₂: space group P4_2/mnm, 6 atoms in the primitive cell, 11.16 Å³ per atom, 4.80 g/cm³", "Neighbours: Ni has 6 F (2 at 2.00 and 4 at 2.01 Å) [NiF₆ octahedron, angles 80 to 100°]. F has 3 Ni (1 at 2.00 and 2 at 2.01 Å). The shortest Ni–Ni distance is 3.08 Å.", "Formation energy: −1.781 eV per atom, from ferromagnetic fcc Ni (space group Fm-3m) and F₂ molecules.", "Magnetism: antiferromagnetic, with no net moment. Spins are parallel out to 3.08 Å, and opposed in all of the Ni–Ni pairs at 3.64 Å and in none at 4.66 Å. The spins form alternating (100) layers, 2.3 Å apart. The moments within atomic spheres, whose radii are about 0.4 of each atom's shortest bond and so grow with it, are Ni ±1.59, F ±0.05 μB.", "This is the lowest state found from ten collinear starts. On the structure relaxed from parallel spins, rougher runs with fewer k-points give the states these energies in meV per Ni, by the share of Ni–Ni pairs that are opposed: this order (none at 3.10 Å, all at 3.64 Å and none at 4.65 Å), −63; half at 3.10 Å, 3/4 at 3.64 Å and none at 4.65 Å, −53; all at 3.10 Å, half at 3.64 Å and half at 4.65 Å, −43; all at 3.10 Å, half at 3.64 Å and none at 4.65 Å, −40; parallel, 0. With each relaxed and with the full k-points, this state lies 65 meV per Ni below parallel spins. The list leaves out further states, from −40 up.", "Band gap (optB86b-vdW): 1.25 eV, indirect, from Γ to M. The least direct gap is 1.29 eV, at M."]}, "run_times": {"this_calculation": ["VASP, optB86b-vdW single point, 13 runs: from 18 s (6 atoms, 175 k-points, light settings) to 1.8 min (12 atoms, 64 k-points, spin-polarised, light settings) on 16 vCPUs, summing to 12 min.", "VASP, optB86b-vdW single point, 2 runs (24 atoms, 32 k-points, spin-polarised, light settings): 2.1 min each on 32 vCPUs (Intel Xeon).", "The learned potential PET-OMat, finite-difference Hessian to precondition DFT's relaxation, 2 runs (6 atoms): 10 to 11 s each on 4 vCPUs (AMD EPYC).", "VASP, optB86b-vdW relaxation, 2 runs (6 atoms, spin-polarised, 3 steps): 81 s (128 k-points) and 88 s (72 k-points) on 16 vCPUs (Intel Xeon).", "VASP, optB86b-vdW single point with band energies (6 atoms, 300 k-points, bands at 197 k-points, spin-polarised): 2.3 min on 16 vCPUs (Intel Xeon).", "Together these used 6.9 vCPU-hours."]}}